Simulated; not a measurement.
{"formula": "Zr2SeS3", "space_group": "C2/m", "property": "one free layer's structure and bands, and the energy to peel it off the crystal", "method": {"name": "r²SCAN+rVV10, with HSE06 for the gap that is marked so", "program": "dft", "known_error": "In our tests its exfoliation energies lay within the wide scatter of measurements for three crystals and 35% under the one measurement for a fourth, the gaps of 11 monolayers were on average a fifth narrower than tunnelling spectra give on a substrate (which itself narrows them), and the ionisation energies of three dichalcogenides were within 0.15 eV of the usual values on a substrate, so that with the narrow gaps their affinities came out 0.4 to 0.6 eV too large, while wide-gap BN's ionisation energy was 1.5 eV too small. Those tests were all without HSE06."}, "notes": ["X lies along the layer's a, and Y along its b.", "The layer's values leave out spin–orbit coupling.", "The shortest contact between the crystal's layers is Se–Se.", "The layer was relaxed with about 14 Å of vacuum between its images, keeping its symmetry, and wasn't tested for distortions or unstable vibrations. Its cell is converged to about 0.3% by its stress, with any steps made between relaxations in fixed cells.", "The space group and the ground state are the bulk crystal's, as are the sizes of the errors in the later notes, though their warnings about the method hold for the layer too."], "caution": "Some of these results are doubtful; see the notes after them.", "structure": {"free_layer": {"layer_group_in_its_standard_setting": "p2_1/m11", "cell": {"a": 3.707, "b": 12.832, "gamma": 90.0}, "columns": ["element", "x", "y", "height_Å"], "atoms": [["Zr", 0.75, 0.6237, -0.029], ["Zr", 0.25, 0.8757, -0.012], ["Zr", 0.75, 0.1243, 0.012], ["Zr", 0.25, 0.3763, 0.029], ["Se", 0.75, 0.7914, -1.651], ["Se", 0.25, 0.2086, 1.651], ["S", 0.25, 0.5393, -1.442], ["S", 0.25, 0.0448, -1.41], ["S", 0.75, 0.2914, -1.382], ["S", 0.25, 0.7086, 1.382], ["S", 0.75, 0.9552, 1.41], ["S", 0.75, 0.4607, 1.442]], "relaxed_in": "r²SCAN+rVV10"}, "bulk_crystal": {"cell": {"a": 16.075, "b": 3.707, "c": 12.832, "beta": 130.54}, "sites": [["Zr", "4i", 0.2457, 0, 0.1206], ["Zr", "4i", 0.2528, 0, 0.626], ["Se", "4i", 0.1209, 0, 0.6865], ["S", "4i", 0.1314, 0, 0.1949], ["S", "4i", 0.3677, 0, 0.0549], ["S", "4i", 0.3662, 0, 0.5518]], "relaxed_in": "r²SCAN+rVV10", "starting_structure": "a calculated one from the Alexandria database"}}, "values": {"exfoliation_energy_meV_per_Å2": 15.6, "exfoliation_energy_meV_per_atom": 62, "exfoliation_energy_from_a_better_stacking_meV_per_Å2": 17.7, "layer_band_gap_eV": 1.22, "layer_gap_is_direct": null, "layer_least_direct_gap_eV": 1.23, "layer_least_direct_gap_at": "Γ", "layer_band_gap_hse06_eV": 1.66, "layer_ionisation_energy_eV": 6.44, "layer_electron_affinity_eV": 5.22, "layer_magnetic_order": "none", "layer_thickness_between_outermost_nuclei_Å": 3.3, "layer_strain_when_freed_percent": 0.0, "layer_spacing_in_the_crystal_Å": 6.11, "shortest_contact_between_layers_Å": 3.72}, "ground_state": {"method": "r²SCAN+rVV10", "program": "dft", "energy_above_hull_meV_per_atom": 10, "magnetic_order": "none"}, "notes_on_the_results": {"notes": ["By an estimate from runs of rigid layers, the crystal would gain 2.1 meV/Å² by sliding its layers to another stacking.", "The layer's gap comes out indirect, with its valence top at Γ and its conduction bottom at X, but by under 0.1 eV, too little for the method to settle.", "In HSE06, by the DFT code, at the same positions and without spin–orbit coupling, the layer's gap is 1.66 eV, direct or nearly so. The crystal's gap in HSE06 is 1.34 eV.", "The remaining notes are on the crystal's structure and ground state.", "At its size, the gap in r²SCAN+rVV10 is typically 20 to 40% too narrow, by our tests, and can be under half the real one."]}, "run_times": {"this_property": ["r²SCAN+rVV10 single point, 8 runs (12 atoms, 162 k-points): 10 to 15 s each on 16 vCPUs (AMD EPYC), summing to 96 s.", "r²SCAN+rVV10 single point, 2 runs (12 atoms, cell with vacuum): 18 s (12 k-points) and 21 s (27 k-points) on 4 vCPUs (AMD EPYC).", "r²SCAN+rVV10 relaxation in a fixed cell, 3 runs (12 atoms, 27 k-points, cell with vacuum, 5 steps): 11 to 13 s each on 16 vCPUs (AMD EPYC), summing to 37 s.", "r²SCAN+rVV10 single point with band energies, 2 runs (12 atoms, 12 k-points, cell with vacuum): 11 s (bands at 37 k-points) and 12 s (bands at 36 k-points) on 16 vCPUs (AMD EPYC).", "r²SCAN+rVV10 single point with band energies (12 atoms, 12 k-points, bands at 9 k-points, cell with vacuum): 20 s on 4 vCPUs (AMD EPYC).", "HSE06 single point with band energies (12 atoms, 10 k-points, bands at 3 k-points, cell with vacuum): 23 s on 32 vCPUs (AMD EPYC).", "HSE06 single point with band energies (12 atoms, 60 k-points, bands at 4 k-points): 32 s on 16 vCPUs (AMD EPYC).", "Together these used 66 vCPU-minutes."]}}